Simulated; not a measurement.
{"formula": "Ba3Bi2(PO4)4", "space_group": "C2/c", "property": "point defect", "of": {"defect": "O vacancy", "site": ["O", "8f", 0.0651, 0.319, 0.4031]}, "method": {"name": "HSE06 supercell at one k-point, with the atoms held where r²SCAN left them after a search in PBEsol, and corrected for its size", "program": "VASP 6.6.1, with our DFT code for the band gap and the permittivities, and pydefect 0.10.1 for the correction", "known_error": "Seven anion vacancies' levels were 0.5 eV from measured ones on average."}, "notes": ["A charge more negative than −2 would be unusual for this defect, and isn't counted.", "Only the nearest neighbours are listed, so longer bonds may be left out.", "In such a compound of Bi, HSE06's gap may be too wide as well as too narrow, and the levels' depths err with it.", "The remaining notes are on the crystal's structure and ground state.", "With spin–orbit coupling a gap in r²SCAN is usually too narrow, so it needn't be nearer the real one than the gap without."], "caution": "Some of these results are doubtful; see the notes after them.", "values": {"host_band_gap_eV": 5.54, "stable_charges": null, "transition_levels": [{"charges": "+2/0", "above_valence_band_eV": 3.2, "below_conduction_band_eV": 2.34}, {"charges": "0/-2", "above_valence_band_eV": null, "below_conduction_band_eV": null}]}, "structure": {"cell": {"a": 20.474, "b": 8.804, "c": 8.739, "beta": 109.99}, "sites": [["Ba", "4e", 0, 0.0548, 0.25], ["Ba", "8f", 0.2166, 0.0622, 0.7744], ["Bi", "8f", 0.0812, 0.4418, 0.6843], ["P", "8f", 0.1112, 0.2127, 0.9876], ["P", "8f", 0.1447, 0.3061, 0.4508], ["O", "8f", 0.0651, 0.319, 0.4031], ["O", "8f", 0.0737, 0.0889, 0.0467], ["O", "8f", 0.0795, 0.3736, -0.0034], ["O", "8f", 0.0949, 0.1934, 0.7987], ["O", "8f", 0.1695, 0.4263, 0.3517], ["O", "8f", 0.1733, 0.358, 0.6347], ["O", "8f", 0.1708, 0.1485, 0.4386], ["O", "8f", 0.1896, 0.2079, 0.0731]], "relaxed_in": "r²SCAN", "starting_structure": "a measured one from the Crystallography Open Database"}, "ground_state": {"method": "r²SCAN", "program": "our DFT code", "energy_above_hull_meV_per_atom": 0, "magnetic_order": "none"}, "notes_on_the_results": {"notes": ["Charges from +2 to −4 were calculated, in a supercell of 100 atoms whose images lie 11.1 Å apart. There, at one mean-value k-point, away from Γ, VASP relaxed 16 defect structures with PBEsol, and then, with r²SCAN, the best at each charge that the defect held. A relaxation stops, often at its first step in the second functional, once it is predicted to gain under 4 meV more in the first or 8 meV in the second, and that gain is counted. One that runs out of steps may have up to 50 meV left. The size correction (after Kumagai and Oba) uses a static permittivity of 9 to 26 by axis. Of three sites it is on the one that is lowest at a charge of +2, by 0.00 and 1.18 eV in PBEsol. Its other charges were started only there, and on another site its levels may differ. Of the eight sites that O has, only three were calculated.", "VASP then ran HSE06 on seven of the defect's structures and on the perfect cell, with the atoms held. Those are the states that were stable in r²SCAN or might become so, and the hybrid hasn't tested any other charge. The valence-band top is the perfect cell's highest level, moved by r²SCAN's step from its k-point to the true top, and the gap of 5.5 eV is HSE06's by our DFT code. These values leave out spin–orbit coupling, which narrows the ground state's gap by 0.78 eV.", "The study in r²SCAN has these doubts. At a charge of −2, but for the move of the conduction-band bottom to HSE06's, electrons are bound hardly more deeply than in the perfect crystal, if at all, and may lie on the host. So that charge isn't counted. At a charge of −4, but for the move of the conduction-band bottom to HSE06's, electrons are bound hardly more deeply than in the perfect crystal, if at all, and may lie on the host. So that charge isn't counted. Whether a charge more negative than 0 is stable isn't known, since that turns on an energy that this method can't give. The hybrid ran only on its structures, so a level beside a charge of −2 and −4 isn't settled here either.", "As the Fermi level rises through the gap, the defect's charge seems to go from +2 to 0, then −2, then −4. (+2/0) lies 3.20 eV above the valence-band top and 2.34 eV below the conduction-band bottom. It takes more than one electron at once (negative U), and there the charge +1 lies 0.54 eV higher. (0/−2) isn't settled, and came out 4.28 eV above the valence-band top and 1.25 eV below the conduction-band bottom. It takes more than one electron at once (negative U), and there the charge −1 lies 0.11 eV higher. (−2/−4) isn't settled, and came out 4.34 eV above the valence-band top and 1.20 eV below the conduction-band bottom. It takes more than one electron at once (negative U), and there the charge −3 lies 0.22 eV higher.", "Counting from the valence-band top, the study from r²SCAN's energies, in the same gap, has (+2/0) at 3.08 eV; (0/−2) at 4.30 eV; (−2/−4) at 4.39 eV. Not all of that study's levels are settled.", "At a charge of +2, one O atom nearby moves 1.2 Å towards the site, and then has 2 P at 1.62 to 1.66 Å, while one other O atom moves 1.1 Å towards the site. At a charge of 0, its nearest P (at first 1.54 Å away) moves about 0.2 Å inwards. At a charge of −2, its nearest P (at first 1.54 Å away) moves by under 0.05 Å on average. At a charge of −4, its nearest P (at first 1.54 Å away) moves about 0.1 Å inwards.", "At a charge of −4 the defect has more electrons than its kind usually holds. The extra electrons may be trapped on the host's atoms beside it, and no run shows whether they would be lower if trapped far away.", "The remaining notes are on the crystal's structure and ground state.", "The ground state's band edges weren't searched for again with spin–orbit coupling, so its gap with that may be too wide.", "Without spin–orbit coupling, a wide gap in r²SCAN of an oxide of Bi is typically within about 10% of the measured edge of absorption."]}, "run_times": {"this_property": ["Our DFT code, r²SCAN single point (50 atoms, 16 k-points): 9 s on 16 vCPUs (AMD EPYC).", "Our DFT code, HSE06 single point with band energies (50 atoms, 9 k-points, bands at 2 k-points): 3.1 min on 16 vCPUs (AMD EPYC).", "Our DFT code, r²SCAN single point with band energies (50 atoms, 32 k-points, bands at 4 k-points): 10 s on 16 vCPUs (AMD EPYC).", "Our DFT code, r²SCAN DFPT Γ-point phonons, permittivity and Born charges with their ground state (50 atoms, 16 k-points, further k-points of its own for the field's response): 2.1 min on 16 vCPUs (AMD EPYC).", "pydefect, finite-size charge corrections, 26 runs: 2 to 5 s each on 4 vCPUs, summing to 58 s.", "Its runs, timed or not, include those on the perfect crystal, and the semilocal search for the defect's structures."]}}